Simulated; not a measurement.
{"material": "amorphous Co₈₁B₁₉", "nominal_atomic_percent": {"B": 19.0, "Co": 81.0}, "how_its_cells_were_made": "The learned potential PET-OMat-S 1.0 cooled 4 melts of about 100 atoms (starting temperature 2500 to 2700 K) at 68 to 73 K/ps, with its pressure corrected to DFT's, to 45% of their starting temperature, and then to 300 K in a few ps. VASP, in r²SCAN at one k-point, with collinear spin from a ferromagnetic start, then relaxed each glass's atoms and volume at 0 K. So fast a quench leaves more disorder than a real glass has, and the composition may really crystallise or unmix.", "cell": "Number 2 of 4. One cell's values scatter about the glass's.", "atoms_in_the_cell": {"B": 19, "Co": 81}, "structure": {"method": "A learned potential's quench, relaxed in r²SCAN by VASP.", "cubic_cell_side_angstrom": 9.948, "positions_angstrom": {"B": [[8.33, 7.0, 8.1], [3.04, 6.83, 6.4], [4.66, 4.16, 4.42], [8.55, 9.35, 3.23], [1.64, 8.34, 3.74], [7.76, 8.59, 8.82], [2.4, 7.73, 7.82], [7.93, 7.74, 2.99], [5.14, 6.96, 3.95], [4.51, 5.85, 9.39], [5.33, 9.12, 7.29], [9.19, 4.04, 0.32], [4.14, 1.69, 5.01], [0.48, 5.69, 2.6], [7.61, 4.02, 7.68], [2.76, 0.88, 8.51], [1.3, 0.19, 6.0], [3.04, 8.43, 1.02], [7.17, 5.77, 7.5]], "Co": [[0.6, 5.7, 0.65], [1.15, 5.71, 6.52], [2.11, 4.37, 2.5], [4.09, 5.76, 2.75], [8.84, 2.03, 0.93], [9.09, 8.58, 7.1], [9.73, 0.07, 1.66], [2.22, 6.99, 2.14], [4.41, 0.96, 3.18], [1.0, 2.06, 8.14], [4.69, 7.42, 0.66], [8.34, 3.63, 4.39], [6.67, 6.64, 9.38], [3.29, 4.52, 0.47], [5.56, 4.72, 8.16], [6.73, 4.45, 5.9], [6.84, 1.11, 9.76], [1.2, 4.5, 8.59], [4.71, 3.4, 2.47], [2.82, 2.8, 4.14], [8.95, 7.5, 0.07], [9.14, 7.92, 4.74], [1.95, 3.55, 6.5], [5.84, 8.91, 9.23], [2.79, 0.0, 4.58], [0.91, 1.95, 2.74], [2.85, 1.42, 6.57], [3.26, 7.43, 4.56], [6.42, 9.35, 3.27], [5.65, 5.04, 0.99], [1.52, 0.85, 0.18], [3.28, 2.89, 8.65], [9.46, 3.72, 6.62], [8.09, 5.67, 1.27], [8.43, 1.47, 3.46], [1.27, 9.53, 7.94], [6.78, 7.75, 6.98], [1.33, 8.13, 5.95], [3.28, 5.14, 7.67], [8.64, 5.83, 3.61], [7.5, 9.05, 1.15], [7.26, 3.49, 2.19], [4.5, 7.22, 7.91], [7.23, 0.23, 7.6], [3.34, 9.01, 9.14], [4.96, 5.98, 5.84], [2.61, 6.64, 9.57], [6.02, 2.58, 4.31], [1.11, 8.41, 0.3], [6.97, 7.05, 4.74], [7.66, 2.1, 6.01], [8.86, 5.2, 8.68], [1.05, 6.48, 4.27], [6.26, 5.05, 3.6], [7.22, 3.71, 9.77], [5.09, 2.66, 0.22], [0.73, 2.0, 5.13], [0.64, 4.24, 4.47], [3.02, 2.12, 1.56], [0.37, 9.85, 4.13], [8.78, 6.1, 6.2], [9.21, 0.12, 9.23], [9.45, 0.88, 6.76], [8.62, 2.37, 8.46], [6.27, 7.03, 2.26], [3.43, 9.1, 6.68], [9.88, 7.74, 2.39], [4.24, 8.51, 2.78], [4.45, 3.34, 6.26], [6.45, 1.37, 2.05], [2.93, 5.08, 4.97], [5.53, 0.81, 5.97], [4.73, 0.87, 8.29], [9.6, 3.9, 2.28], [2.16, 9.74, 2.25], [0.55, 7.05, 8.28], [7.72, 9.75, 5.25], [1.13, 3.14, 0.5], [4.58, 0.2, 0.94], [5.24, 8.59, 5.21], [6.19, 2.54, 7.78]]}}, "density": {"method": "The volume that VASP's r²SCAN gave after the learned potential's quench.", "known_error": "Against 31 measured amorphous metals it was 3% high on average, and its root-mean-square error in a change was 9%.", "g_per_cm3": 8.4}}